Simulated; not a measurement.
{"formula": "Y3AlN", "space_group": "Pm-3m", "property": "orbital make-up of the electronic states", "method": {"name": "r²SCAN, with Löwdin's projections of the states", "program": "our DFT code", "known_error": "In our tests on 61 crystals, our DFT code and VASP agreed within 0.05 eV on a centre and 1 point on a share nine times in ten, but another choice of orbitals often changes a share by 10 to 60% of itself, and typically moves a centre by 0.1 eV, or by 0.3 for an early metal's d and 0.7 for a metal's p."}, "notes": ["Our DFT code projects the states on free atoms' orbitals, made orthogonal by Löwdin's method, and our own script averages over energy, so counts and shares are approximate.", "A shell's centre is the mean energy of the middle 80% of its filled states, over all its element's atoms, and its marks are the means around their 10% and 90% points. Its count includes its share of the bonds, so a formally empty shell has one too.", "What a shell has below the lowest energy that is counted, as in the 2s bands of N, O and F, is left out, so its count can be short.", "Energies are from the Fermi level, and states are counted down to −12 eV. A shell may have gaps between its marks, so its centre is a mean and needn't be a level. Weight in a distant band can pull a mark far out, and the centre too.", "Densities of states are of both spins, and are converged to about 5%, except beside narrow peaks and in dips. Those at the Fermi level are averaged over about 0.1 eV, so beside a steep edge they take in its tail.", "The rest of the states lies in shells that aren't named, such as most elements' outer s, or in no orbital, as between the atoms. Most metals' empty p shells aren't projected on, so their neighbours' counts and shares take in part of that weight.", "The d shell of Y is wide enough to take in part of the neighbours' states, so its weight in the filled states and at the Fermi level can be too high."], "structure": {"cell": {"a": 4.769}, "sites": [["Y", "3c", 0, 0.5, 0.5], ["Al", "1a", 0, 0, 0], ["N", "1b", 0.5, 0.5, 0.5]], "relaxed_in": "r²SCAN", "starting_structure": "a calculated one, made by putting other elements into a structure from the Materials Project or the Crystallography Open Database and relaxing it with the learned potential PET-OMat"}, "values": {"filled_shells": {"Y 4d": {"electrons_per_atom": 1.9, "centre_eV": -2.31, "lower_mark_eV": -5.0, "upper_mark_eV": -0.4}, "Al 3p": {"electrons_per_atom": 2.5, "centre_eV": -1.74, "lower_mark_eV": -3.0, "upper_mark_eV": -1.2}, "N 2p": {"electrons_per_atom": 4.1, "centre_eV": -3.98, "lower_mark_eV": -5.1, "upper_mark_eV": -2.9}}, "states_at_the_fermi_level_per_eV_per_atom": 0.4, "mean_states_per_eV_per_atom_in_ranges_from_the_fermi_level": {"−1.5 to 0 eV": 0.48, "−0.3 to 0 eV": 0.35, "0 to 0.3 eV": 0.44, "0 to 1.5 eV": 0.74}, "shares_at_the_fermi_level_percent": {"Y 4d": 94, "N 2p": 1, "Al 3p": 1, "the rest": 4}, "states_at_the_fermi_level_per_eV_per_atom_of_its_element": {"Y 4d": 0.63, "Al 3p": 0.012, "N 2p": 0.026}}, "ground_state": {"method": "r²SCAN", "program": "our DFT code", "energy_above_hull_meV_per_atom": 0, "magnetic_order": "none"}, "notes_on_the_results": {"notes": ["Within 1.5 eV of the Fermi level the density of states, per eV and atom and averaged over about 0.1 eV, is highest (1.52) at +1.40 eV. Within 1.5 eV of the Fermi level it is lowest (0.096) at −0.85 eV."]}, "run_times": {"this_property": ["Our DFT code, r²SCAN single point with density of states (5 atoms, 8×8×8 k-mesh, 14×14×14 k-mesh for the density of states): 12 s on 4 vCPUs (AMD EPYC)."]}}